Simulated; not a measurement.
{"formula": "Na3AlF6", "space_group": "P2_1/c", "property": "relaxed structure and ground state", "method": {"name": "BLYP", "program": "dft", "in_general": "The crystal is relaxed with density functional theory in a plane-wave PAW code, using BLYP, a GGA functional, with spin. DFT starts from a learned potential's guess (PET-MAD or PET-OMat) where that lies near the starting structure, and from the starting structure too where the guess goes far. A few collinear magnetic orders are tried wherever a moment survives, and the relaxation keeps the starting symmetry unless such an order lowers it. All this is at 0 K, for perfectly ordered crystals, without zero-point energy, spin–orbit coupling, a Hubbard U or long-range dispersion forces."}, "structure": {"cell": {"a": 5.502, "b": 5.703, "c": 9.652, "beta": 124.56}, "sites": [["Na", "2a", 0, 0, 0], ["Na", "4e", 0.2291, 0.0514, 0.7443], ["Al", "2d", 0.5, 0, 0.5], ["F", "4e", 0.1819, 0.1753, 0.4535], ["F", "4e", 0.2662, 0.7341, 0.4303], ["F", "4e", 0.3924, 0.0529, 0.2832]], "relaxed_in": "BLYP", "starting_structure": "a measured one from the Crystallography Open Database", "before_relaxation": {"space_group": "P2_1/c", "cell": {"a": 5.405, "b": 5.593, "c": 9.448, "beta": 124.71}, "sites": [["Na", "2a", 0, 0, 0], ["Na", "4e", 0.2344, 0.052, 0.7482], ["Al", "2d", 0.5, 0, 0.5], ["F", "4e", 0.1785, 0.1765, 0.453], ["F", "4e", 0.2715, 0.7285, 0.4362], ["F", "4e", 0.3848, 0.0436, 0.2818]]}}, "values": {"volume_Å3_per_atom": 12.47, "density_g_per_cm3": 2.8, "formation_energy_eV_per_atom": -3.271, "band_gap_eV": 6.68, "least_direct_gap_eV": 6.72, "magnetic_order": "none"}, "measured": ["Measured at an unlisted temperature: a = 5.405 Å, b = 5.593 Å, c = 9.448 Å and β = 124.71° (Ross et al., Journal of Solid State Chemistry, 2003; COD 9012281). The relaxed volume is 6.2% larger. In the measured cell, the relaxed fractional coordinates put every atom within 0.07 Å of its measured place."], "notes_on_the_results": {"notes": ["Relaxed Na₃AlF₆: space group P2_1/c, 20 atoms in the primitive cell, 12.47 Å³ per atom, 2.80 g/cm³", "Neighbours: Na1 has 6 F (2 at 2.27, 2 at 2.34 and 2 at 2.35 Å) [NaF₆ octahedron, angles 85 to 95°]. Na2 has 8 F at 2.32 to 2.96 Å [1 more F at 3.33 Å]. Al has 6 F (2 at 1.84 and 4 at 1.85 Å) [AlF₆ octahedron]. F1 has 1 Al at 1.84 Å and 4 Na (2 at 2.27 to 2.35 and 2 at 2.68 to 2.76 Å). F2 has 1 Al at 1.85 Å and 4 Na (2 at 2.34, 1 at 2.56 and 1 at 2.96 Å). F3 has 1 Al at 1.85 Å and 3 Na (1 at 2.32, 1 at 2.35 and 1 at 2.38 Å). The shortest Na–Na distance is 3.21 Å and Na–Al 3.27 Å.", "Formation energy: −3.271 eV per atom, from bcc Na (space group Im-3m), fcc Al (space group Fm-3m) and F₂ molecules.", "Magnetism: no moments survive from a start with parallel spins.", "Band gap (BLYP): 6.68 eV, indirect, from the zone-boundary point k = (0.5, 0, 0) to Γ. The least direct gap is 6.72 eV, at Γ. Here k is in the reciprocal axes of the conventional cell."]}, "run_times": {"this_calculation": ["BLYP single point, 2 runs (20 atoms): 8 s (36 k-points, spin-polarised) and 9 s (150 k-points) on 4 vCPUs (AMD EPYC).", "BLYP relaxation (20 atoms, 36 k-points, 8 steps): 30 s on 4 vCPUs (AMD EPYC).", "BLYP single point with band energies (20 atoms, 36 k-points, bands at 92 k-points): 4 s on 16 vCPUs (AMD EPYC).", "BLYP single point with band energies (20 atoms, 36 k-points, bands at 25 k-points): 14 s on 4 vCPUs (Intel Xeon).", "Together these used 5.1 vCPU-minutes."]}}